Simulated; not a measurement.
{"formula": "C14H18O12S2Zn", "space_group": "P-1", "property": "spin–orbit splittings at the band edges", "method": {"name": "r²SCAN with spin–orbit coupling", "program": "dft", "known_error": "In our tests on 11 semiconductors with no atom heavier than tellurium, r²SCAN's split-off energies were typically 5% under the measured ones (in Carrier and Wei, arXiv:cond-mat/0403409), while its gaps are usually too narrow, and its spin splittings have had only one test against measurement (Sakano et al., arXiv:1205.3005)."}, "notes": ["The bands, and so the gap, were made self-consistent with spin–orbit coupling, with no atom moved.", "The crystal has an inversion, which with time reversal keeps every level twofold, so no band's spins are split.", "Coordinates of k are in the reciprocal axes of the conventional cell.", "The remaining notes are on the crystal's structure and ground state.", "The gap in r²SCAN+rVV10 is typically 20 to 30% too narrow, by our tests."], "structure": {"cell": {"a": 5.356, "b": 6.85, "c": 11.995, "alpha": 90.8, "beta": 95.89, "gamma": 101.68}, "sites": [["Zn", "1a", 0, 0, 0], ["H", "2i", 0.0357, 0.6597, 0.9028], ["H", "2i", 0.0954, 0.0227, 0.676], ["H", "2i", 0.0988, 0.6086, 0.4556], ["H", "2i", 0.1062, 0.7087, 0.2578], ["H", "2i", 0.1036, 0.133, 0.478], ["H", "2i", 0.1682, 0.2636, 0.18], ["H", "2i", 0.3015, 0.3962, 0.8868], ["H", "2i", 0.3098, 0.5836, 0.7393], ["H", "2i", 0.4776, 0.6091, 0.9079], ["C", "2i", 0.2705, 0.1048, 0.6466], ["C", "2i", 0.2751, 0.689, 0.4275], ["C", "2i", 0.2779, 0.7441, 0.3166], ["C", "2i", 0.2745, 0.1629, 0.5368], ["C", "2i", 0.4925, 0.3025, 0.3772], ["C", "2i", 0.4984, 0.7386, 0.5017], ["C", "2i", 0.4958, 0.1514, 0.7191], ["O", "2i", 0.1035, 0.2669, 0.1004], ["O", "2i", 0.2495, 0.8496, 0.0862], ["O", "2i", 0.2882, 0.6069, 0.6561], ["O", "2i", 0.2837, 0.1481, 0.9024], ["O", "2i", 0.2936, 0.2506, 0.314], ["O", "2i", 0.3125, 0.5397, 0.8717], ["S", "2i", 0.4889, 0.0512, 0.8567]], "relaxed_in": "r²SCAN+rVV10", "starting_structure": "a measured one from the Crystallography Open Database"}, "values": {"r²SCAN_gap_without_the_coupling_eV": 2.69, "r²SCAN_gap_with_the_coupling_eV": 2.69, "valence_top_at": "zone-boundary point k = (−0.5, 0.5, 0.5)", "conduction_bottom_at": "near k = (−0.5, 0.13, 0.25)", "valence_spin_splitting_meV": 0, "valence_spin_splitting_coefficient_α_eV_Å": 0, "conduction_spin_splitting_meV": 0, "conduction_spin_splitting_coefficient_α_eV_Å": 0}, "ground_state": {"method": "r²SCAN+rVV10", "program": "dft", "energy_above_hull_meV_per_atom": 162, "magnetic_order": "none"}, "notes_on_the_results": {"notes": ["Without the coupling, neither edge is a threefold level that lies clear of the other bands, so no split-off energy is given.", "The remaining notes are on the crystal's structure and ground state.", "Its volume ends 5% smaller than in the measured structure from which it began. The calculation leaves out thermal and zero-point expansion."]}, "run_times": {"this_property": ["r²SCAN single point, 2 runs (47 atoms): 9 s (24 k-points) and 17 s (96 k-points) on 16 vCPUs (AMD EPYC).", "r²SCAN single point with band energies, 3 runs (47 atoms, 24 k-points): from 10 s (bands at 15 k-points) to 18 s (bands at 107 k-points) on 16 vCPUs (AMD EPYC), summing to 42 s.", "r²SCAN+SOC single point with band energies (47 atoms, 24 k-points, with a search for the band edges over many further k-points): 44 s on 16 vCPUs (AMD EPYC).", "Together these used 30 vCPU-minutes."]}}